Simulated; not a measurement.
{"formula": "Ni2TiSi", "space_group": "P6_3/mmc", "property": "optical response and colour of a metal", "method": {"name": "r²SCAN", "program": "dft", "known_error": "In our tests on 21 metals, its reflectance near 633 nm missed the measured one by 4 percentage points in the median, but by 19 to 28 in copper, TiN and AuAl₂, and in an earlier test by 38 in VN."}, "notes": ["The spectrum is that of independent particles, without local fields or spin–orbit coupling. The free electrons' damping isn't calculated, but taken as 0.1 eV. The transitions between bands are smeared by 0.1 eV, and their lifetimes, which would smooth peaks and dips, are left out.", "A reflectance is a flat surface's at normal incidence, and the colour is that of its mirror reflection in daylight. They and ε are means over polarisations. The film is free-standing and has that mean ε, and the sunlight is AM1.5G. The sphere is far smaller than the wavelength, and a value for a range is a mean over photon energy. The dip is the lowest clear local minimum from 390 to 750 nm, and its place is only rough.", "The lowest plasmon is taken as the first energy at which ε₁ rises through zero with an ε₂ under 2, or under 5 if that zero is sharp. The strongest peak of energy loss can lie far higher. Over 8 eV ε₁ often grazes zero, so the plasmon can be many eV wide, and another zero could have counted. Its energy hasn't been tested against measurement."], "structure": {"cell": {"a": 3.864, "c": 7.641}, "sites": [["Ni", "4f", "1/3", "2/3", 0.584], ["Ti", "2c", "1/3", "2/3", 0.25], ["Si", "2a", 0, 0, 0]], "relaxed_in": "r²SCAN", "starting_structure": "a calculated one from the Alexandria database"}, "values": {"unscreened_plasma_energy_of_free_electrons_eV": 2.97, "least_unscreened_plasma_energy_over_polarisations_eV": 2.06, "polarisation_of_plasmon_and_onset": "across c", "lowest_plasmon_eV": 17.08, "interband_onset_eV": null, "reflectance_percent": {"450 nm": 57, "550 nm": 52, "633 nm": 48, "650 nm": 46}, "permittivity_at_633_nm": {"ε1": 17, "ε2": 18}, "dip_in_reflectance": {"wavelength_nm": 700, "reflectance_percent": 44}, "interband_ε2": {"0.5 eV": 4.2, "0.75 eV": 10, "1 eV": 32, "1.25 eV": 33, "1.5 eV": 16, "2 eV": 19, "3 eV": 20, "5 eV": 8.6}, "colour_CIELAB": {"L*": 77, "a*": -3, "b*": -4, "C*": 5}, "sunlight_absorbed_by_an_opaque_piece_percent": 48, "daylight_through_a_10_nm_film_percent": 17, "width_of_hyperbolic_range_eV": 0.03, "absorption_of_a_small_sphere_in_water_um2_per_um3": {"400 to 700 nm": 8.7, "700 to 1350 nm": 4.4}, "mean_interband_ε2_from_800_to_2500_nm": 21}, "ground_state": {"method": "r²SCAN", "program": "dft", "energy_above_hull_meV_per_atom": 43, "magnetic_order": "none"}, "notes_on_the_results": {"notes": ["The free electrons' plasma energy is 2.97 eV (3.3 across c and 2.1 along c). The plasmon is given for light polarised across c, where the crystal conducts best. That polarisation's ε₁ first rises through zero at 0.54 eV, but with an ε₂ of 13 that is too damped to count as a plasmon. The lowest zero that is sharp, or has little loss, is the plasmon at 17.08 eV.", "Up to 8 eV, the mean ε₂ of the transitions between bands has local peaks of 41 at 1.1 eV and 28 at 2.5 eV. For light polarised across c, the ε₂ of the transitions between bands is already over 1 at 0.3 eV, the lowest energy that is looked at, so no onset is given. A clear window, in which it stays under 1 just above the plasmon, is looked for only where the plasmon lies under 5 eV.", "At 633 nm, depending on the polarisation, it reflects 46% across c and 51% along c, a contrast of 5 points.", "Between 0.5 and 5 eV, a small sphere of it in water absorbs with its most prominent peak at 1.46 eV, where its cross-section for each volume is 6.7 μm² per μm³ and ε is 3.4 + 18i for the polarisation that absorbs most. By 5 eV that cross-section has risen further, to 56. The sphere's plasmon needs ε₁ near −3.5 and a small ε₂.", "From 6.18 eV to 6.67 eV, ε₁ is negative for one polarisation and positive for another, and that is the widest of several such stretches. But to count as hyperbolic it has to be larger in size than ε₂ in both, and no such range is 0.05 eV wide. Within that stretch it comes nearest at 6.52 eV, where ε is −1.3 + 7.9i across c and 0.80 + 6.4i along c."]}, "run_times": {"this_property": ["r²SCAN single point with independent-particle optics (8 atoms, 726 k-points, 63 empty bands): 10 min on 4 vCPUs (AMD EPYC)."]}}